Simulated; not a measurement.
{"material": "La₃In on diamond(111)", "family": "contacts to diamond", "design": {"semiconductor": "diamond", "face": "(111)", "contact": "La3In", "termination": null}, "name": "La₃In on diamond(111)", "semiconductor": "diamond", "semiconductor_face": "(111)", "contact": "La3In", "contact_structure": "relaxed from COD 1538828", "contact_space_group": "Pm-3m", "spin": "none, so any magnetic order is left out", "terminating_element": null, "segregated_element": null, "method": "Periodic cells of alternating semiconductor and contact, each with two interfaces and its own orientation of the contact, which takes the strain. The learned potential PET-MAD chose each cell's endings and arrangement. Our DFT code then relaxed all but the semiconductor's middle in r²SCAN (PAW, 480 eV). A barrier joins r²SCAN's Fermi level to the bulk's HSE06 band edges through the electrostatic potential in that middle, with spin–orbit coupling in the valence edge. It and the interface energy are means of the cell's two interfaces. The interface energy is against the bulk semiconductor and the strained contact, whose strain energy is the learned potential's, at the chemical potentials given, which are in the middle of any range that is left free, and against the pure element for any added atoms. That with no reservoir has each cell at the potentials that favour it least, of those that the two crystals allow. A relaxation has settled once its forces are under 0.12 eV/Å and the next step promises under 0.03 eV, or once they are under 0.35 eV/Å and two steps have gained under 0.03 eV.", "check_against_measurements": {"summary": "This method failed its comparison with measurements on such contacts. Against published hole barriers of 38 contacts on bare or terminated diamond, it was 0.62 eV off (root mean square), and 0.31 eV too high on average. The difference between two contacts or terminations was 0.66 eV off, which ties with the 0.67 eV of predicting none. Compounds and interface energies are unchecked. That comparison came before terminated faces were made to keep their order, and a rerun of most of those cases was no better. The calculated gap is 5.30 eV, against a measured 5.47 (as quoted by Baumann and Nemanich, Journal of Applied Physics 83, 2072, 1998). So these values are this method's, and aren't known to be a real contact's.", "properties": {}}, "notes": ["every interface is clean and at 0 K; the search lets the outer 3 to 4 Å of each crystal mix, which for a reactive metal can take up most or all of the contact, as that may be only 11 Å thick", "the search is short and can miss the lowest arrangement, and the barriers have no image lowering or band bending", "the k-mesh is shifted to leave out the zone's centre, so states at a band's very edge aren't sampled; a negative barrier means that the Fermi level lies in the band, and its size is rough", "VASP supplied the band edges' small steps from the k-mesh to the true extrema, and the spin–orbit shift"], "electron_barrier_eV": 3.95, "hole_barrier_eV": 1.35, "hse06_band_gap_eV": 5.3, "interface_energy_J_per_m2": 2.41, "interface_energy_with_no_reservoir_J_per_m2": 2.58, "values_are": "means over the cells", "cells_without_a_result": 0, "barrier_standard_error_eV": 0.1, "barrier_standard_error_is": "from the 0.14 eV by which such a contact's cells usually scatter", "chemical_potentials_against_the_elements_eV": {"C": 0.0, "La": -0.26, "In": -0.79}, "cells": [{"contact_face": "(111)", "contact_strains_percent": [5.2, 5.2], "area_angstrom2": 49.4, "formula": "C179In4La16", "electron_barrier_eV": 3.95, "hole_barrier_eV": 1.35, "interface_energy_J_per_m2": 2.42, "k_mesh": [4, 4, 1], "largest_force_eV_per_angstrom": 0.198, "relaxation_settled": true, "thickest_mixed_layer_angstrom": 0.0, "contact_atoms": 20, "contact_atoms_over_3.6_angstrom_from_the_semiconductors": 12, "structure_from_the_learned_potential": {"lattice_angstrom": [[7.553, 0.0, 0.0], [-3.777, 6.541, 0.0], [1.623, -3.374, 34.681]], "species": ["La", "La", "La", "In", "In", "La", "La", "La", "C", "C", "C", "C", "C", "C", "C", "C", "C", "C", "C", "C", "C", "C", "C", "C", "C", "C", "C", "C", "C", "C", "C", "C", "C", "C", "C", "C", "C", "C", "C", "C", "C", "C", "C", "C", "C", "C", "C", "C", "C", "C", "C", "C", "C", "C", "C", "C", "C", "C", "C", "C", "C", "C", "C", "C", "C", "C", "C", "C", "C", "C", "C", "C", "C", "C", "C", "C", "C", "C", "C", "C", "C", "C", "C", "C", "C", "C", "C", "C", "C", "C", "C", "C", "C", "C", "C", "C", "C", "C", "C", "C", "C", "C", "C", "C", "C", "C", "C", "C", "C", "C", "C", "C", "C", "C", "C", "C", "C", "C", "C", "C", "C", "C", "C", "C", "C", "C", "C", "C", "C", "C", "C", "C", "C", "C", "C", "C", "C", "C", "C", "C", "C", "C", "C", "C", "C", "C", "C", "C", "C", "C", "C", "C", "C", "C", "C", "C", "C", "C", "C", "C", "C", "C", "C", "C", "C", "C", "C", "C", "C", "C", "C", "C", "C", "C", "C", "C", "C", "C", "C", "C", "C", "C", "C", "C", "C", "C", "C", "La", "La", "La", "La", "La", "La", "La", "In", "La", "La", "In", "La"], "cartesian_positions_angstrom": [[3.272, 3.104, -15.803], [-0.523, 3.224, -15.688], [-2.511, 6.433, -15.616], [1.264, 6.449, -15.566], [1.2, 1.981, -12.834], [-0.647, 5.393, -12.631], [3.134, 5.354, -12.638], [5.053, 2.109, -12.621], [5.026, -0.005, -10.593], [-2.523, 4.356, -10.572], [1.25, 2.174, -10.529], [-0.004, 0.0, -10.499], [2.508, 0.001, -10.493], [-1.258, 2.176, -10.491], [3.767, 2.183, -10.496], [-0.002, 4.356, -10.486], [2.507, 4.353, -10.491], [6.285, 0.719, -10.07], [3.771, 0.726, -10.072], [1.251, 0.723, -10.059], [-0.005, 2.903, -10.058], [1.255, 5.089, -10.06], [2.507, 2.902, -10.064], [3.774, 5.081, -10.044], [5.032, 2.91, -10.045], [-1.268, 5.082, -10.043], [1.254, 0.727, -8.469], [3.775, 5.086, -8.46], [-0.001, 2.905, -8.465], [3.771, 0.724, -8.468], [1.252, 5.092, -8.466], [6.282, 0.72, -8.466], [5.028, 2.915, -8.464], [2.503, 2.901, -8.468], [-1.272, 5.085, -8.466], [5.027, 1.453, -7.972], [-0.008, 1.448, -7.969], [2.51, 1.45, -7.968], [2.509, 5.813, -7.962], [3.764, 3.631, -7.97], [-0.008, 5.813, -7.975], [-1.264, 3.634, -7.967], [-2.524, 5.816, -7.962], [1.25, 3.635, -7.964], [5.03, 1.45, -6.421], [-0.003, 1.448, -6.421], [2.516, 1.451, -6.421], [2.519, 5.809, -6.411], [3.767, 3.629, -6.421], [-2.519, 5.81, -6.413], [-0.009, 5.809, -6.424], [-1.26, 3.631, -6.418], [1.258, 3.63, -6.418], [3.772, 2.178, -5.907], [2.512, 4.355, -5.905], [-0.001, 4.358, -5.91], [1.255, 2.176, -5.908], [-2.525, 4.352, -5.911], [5.028, -0.007, -5.914], [-0.0, -0.003, -5.904], [2.515, 0.0, -5.906], [-1.261, 2.177, -5.916], [3.775, 2.175, -4.368], [1.262, 2.178, -4.367], [5.037, 4.355, -4.37], [1.254, 6.54, -4.372], [2.513, 4.358, -4.366], [-0.002, 4.361, -4.37], [2.52, -0.006, -4.366], [-0.002, -0.006, -4.363], [-1.261, 2.177, -4.376], [5.033, 2.902, -3.856], [3.777, 5.078, -3.855], [6.292, 0.724, -3.855], [-0.002, 2.905, -3.859], [-1.261, 5.082, -3.853], [1.259, 0.721, -3.856], [2.521, 2.904, -3.853], [1.255, 5.088, -3.854], [3.775, 0.724, -3.852], [5.036, 2.907, -2.313], [3.777, 5.088, -2.313], [6.294, 0.727, -2.313], [0.0, 2.907, -2.313], [-1.259, 5.088, -2.313], [1.259, 0.727, -2.313], [2.518, 2.907, -2.313], [1.259, 5.088, -2.313], [3.777, 0.727, -2.313], [-1.259, 3.634, -1.799], [-2.518, 5.814, -1.799], [0.0, 1.454, -1.799], [1.259, 3.634, -1.799], [0.0, 5.814, -1.799], [2.518, 1.454, -1.799], [3.777, 3.634, -1.799], [2.518, 5.814, -1.799], [5.036, 1.454, -1.799], [-1.259, 3.634, -0.257], [-2.518, 5.814, -0.257], [0.0, 1.454, -0.257], [1.259, 3.634, -0.257], [0.0, 5.814, -0.257], [2.518, 1.454, -0.257], [3.777, 3.634, -0.257], [2.518, 5.814, -0.257], [5.036, 1.454, -0.257], [0.0, 4.361, 0.257], [-1.259, 6.541, 0.257], [1.259, 2.18, 0.257], [2.518, 4.361, 0.257], [1.259, 6.541, 0.257], [3.777, 2.18, 0.257], [5.036, 4.361, 0.257], [0.0, 0.0, 0.257], [-1.259, 2.18, 0.257], [0.0, 4.361, 1.799], [-1.259, 6.541, 1.799], [1.259, 2.18, 1.799], [2.518, 4.361, 1.799], [1.259, 6.541, 1.799], [3.777, 2.18, 1.799], [5.036, 4.361, 1.799], [0.0, 0.0, 1.799], [-1.259, 2.18, 1.799], [1.259, 5.088, 2.313], [3.777, 0.727, 2.313], [2.518, 2.907, 2.313], [3.777, 5.088, 2.313], [6.294, 0.727, 2.313], [5.036, 2.907, 2.313], [-1.259, 5.088, 2.313], [1.259, 0.727, 2.313], [0.0, 2.907, 2.313], [1.257, 5.086, 3.854], [3.775, 0.729, 3.854], [2.516, 2.904, 3.86], [3.771, 5.089, 3.856], [6.293, 0.727, 3.853], [5.033, 2.902, 3.856], [-1.257, 5.084, 3.852], [1.257, 0.723, 3.86], [-0.0, 2.906, 3.855], [2.511, 5.815, 4.366], [-2.514, 5.807, 4.359], [-0.002, 5.814, 4.368], [3.777, 3.634, 4.364], [-0.002, 1.456, 4.368], [2.517, 1.45, 4.373], [-1.261, 3.633, 4.368], [5.035, 1.451, 4.376], [1.255, 3.635, 4.369], [2.516, 5.807, 5.901], [-0.002, 1.459, 5.906], [-2.517, 5.804, 5.9], [5.025, 1.46, 5.91], [-0.008, 5.811, 5.91], [-1.26, 3.637, 5.91], [3.776, 3.636, 5.911], [2.508, 1.449, 5.922], [1.249, 3.64, 5.917], [7.536, 0.006, 6.41], [5.049, 0.01, 6.413], [2.517, 4.349, 6.424], [6.288, 2.164, 6.417], [3.76, 2.187, 6.422], [1.259, 2.187, 6.422], [-1.266, 6.532, 6.435], [-0.013, 4.366, 6.445], [-2.516, 4.36, 6.438], [1.137, 6.479, 7.899], [-3.669, 6.472, 7.904], [-1.266, 2.31, 7.908], [2.512, 4.376, 7.998], [3.776, 2.18, 7.996], [1.245, 2.176, 7.993], [-1.264, 6.519, 8.03], [-0.023, 4.378, 8.038], [-2.505, 4.369, 8.038], [1.203, 0.719, 8.454], [-0.036, 2.87, 8.451], [1.275, 5.144, 8.458], [3.824, 0.723, 8.455], [3.759, 5.128, 8.463], [5.056, 2.872, 8.462], [2.51, 2.911, 8.526], [-1.266, 5.09, 8.574], [6.346, 0.755, 9.916], [0.67, 4.006, 10.666], [2.554, 0.757, 10.663], [4.394, 3.986, 10.742], [1.009, 1.946, 13.461], [3.113, 5.44, 13.485], [5.084, 2.14, 13.479], [-0.902, 5.279, 13.442], [2.937, 1.004, 16.15], [0.96, 4.227, 16.188], [6.724, 0.95, 16.246], [4.744, 4.28, 16.348]]}, "structure_relaxed_in_r2scan": {"lattice_angstrom": [[7.553, 0.0, 0.0], [-3.777, 6.541, 0.0], [1.354, -3.48, 34.697]], "species": ["La", "La", "La", "In", "In", "La", "La", "La", "C", "C", "C", "C", "C", "C", "C", "C", "C", "C", "C", "C", "C", "C", "C", "C", "C", "C", "C", "C", "C", "C", "C", "C", "C", "C", "C", "C", "C", "C", "C", "C", "C", "C", "C", "C", "C", "C", "C", "C", "C", "C", "C", "C", "C", "C", "C", "C", "C", "C", "C", "C", "C", "C", "C", "C", "C", "C", "C", "C", "C", "C", "C", "C", "C", "C", "C", "C", "C", "C", "C", "C", "C", "C", "C", "C", "C", "C", "C", "C", "C", "C", "C", "C", "C", "C", "C", "C", "C", "C", "C", "C", "C", "C", "C", "C", "C", "C", "C", "C", "C", "C", "C", "C", "C", "C", "C", "C", "C", "C", "C", "C", "C", "C", "C", "C", "C", "C", "C", "C", "C", "C", "C", "C", "C", "C", "C", "C", "C", "C", "C", "C", "C", "C", "C", "C", "C", "C", "C", "C", "C", "C", "C", "C", "C", "C", "C", "C", "C", "C", "C", "C", "C", "C", "C", "C", "C", "C", "C", "C", "C", "C", "C", "C", "C", "C", "C", "C", "C", "C", "C", "C", "C", "C", "C", "C", "C", "C", "C", "La", "La", "La", "La", "La", "La", "La", "In", "La", "La", "In", "La"], "cartesian_positions_angstrom": [[3.133, 3.308, -15.572], [-0.577, 3.316, -15.508], [-2.487, 6.488, -15.563], [1.247, 6.472, -15.611], [1.167, 2.177, -12.794], [-0.66, 5.408, -12.609], [3.142, 5.422, -12.602], [5.022, 2.102, -12.595], [5.036, 0.001, -10.569], [-2.519, 4.361, -10.547], [1.26, 2.18, -10.542], [0.006, 0.005, -10.491], [2.516, 0.004, -10.484], [-1.251, 2.186, -10.482], [3.772, 2.185, -10.476], [0.002, 4.354, -10.483], [2.517, 4.356, -10.485], [6.295, 0.727, -10.075], [3.779, 0.727, -10.069], [1.259, 0.729, -10.076], [0.004, 2.906, -10.067], [1.26, 5.09, -10.069], [2.516, 2.908, -10.076], [3.778, 5.089, -10.049], [5.037, 2.911, -10.052], [-1.26, 5.088, -10.049], [1.26, 0.728, -8.478], [3.777, 5.09, -8.466], [0.001, 2.91, -8.476], [3.782, 0.726, -8.468], [1.258, 5.092, -8.471], [6.292, 0.726, -8.471], [5.037, 2.908, -8.464], [2.519, 2.909, -8.476], [-1.259, 5.088, -8.465], [5.037, 1.453, -7.971], [-0.001, 1.455, -7.976], [2.52, 1.455, -7.974], [2.515, 5.817, -7.973], [3.778, 3.636, -7.974], [0.002, 5.816, -7.974], [-1.258, 3.634, -7.97], [-2.516, 5.816, -7.974], [1.26, 3.636, -7.972], [5.037, 1.455, -6.42], [0.0, 1.453, -6.424], [2.52, 1.454, -6.422], [2.519, 5.816, -6.421], [3.778, 3.634, -6.423], [-2.517, 5.815, -6.423], [0.0, 5.814, -6.423], [-1.257, 3.634, -6.42], [1.26, 3.636, -6.422], [3.778, 2.182, -5.908], [2.519, 4.361, -5.912], [0.001, 4.362, -5.908], [1.259, 2.181, -5.914], [-2.516, 4.361, -5.916], [5.035, 0.0, -5.914], [0.001, -0.0, -5.91], [2.519, -0.001, -5.913], [-1.258, 2.18, -5.909], [3.776, 2.181, -4.363], [1.259, 2.181, -4.372], [5.035, 4.362, -4.372], [1.26, 6.541, -4.371], [2.518, 4.361, -4.368], [0.001, 4.361, -4.364], [2.518, 0.001, -4.368], [0.001, 0.002, -4.366], [-1.258, 2.181, -4.365], [5.036, 2.909, -3.855], [3.777, 5.089, -3.855], [6.293, 0.726, -3.855], [0.002, 2.906, -3.855], [-1.26, 5.088, -3.854], [1.26, 0.729, -3.855], [2.515, 2.907, -3.855], [1.26, 5.089, -3.855], [3.779, 0.725, -3.855], [5.036, 2.907, -2.313], [3.777, 5.088, -2.313], [6.294, 0.727, -2.313], [0.0, 2.907, -2.313], [-1.259, 5.088, -2.313], [1.259, 0.727, -2.313], [2.518, 2.907, -2.313], [1.259, 5.088, -2.313], [3.777, 0.727, -2.313], [-1.259, 3.634, -1.799], [-2.518, 5.814, -1.799], [0.0, 1.454, -1.799], [1.259, 3.634, -1.799], [0.0, 5.814, -1.799], [2.518, 1.454, -1.799], [3.777, 3.634, -1.799], [2.518, 5.814, -1.799], [5.036, 1.454, -1.799], [-1.259, 3.634, -0.257], [-2.518, 5.814, -0.257], [0.0, 1.454, -0.257], [1.259, 3.634, -0.257], [0.0, 5.814, -0.257], [2.518, 1.454, -0.257], [3.777, 3.634, -0.257], [2.518, 5.814, -0.257], [5.036, 1.454, -0.257], [0.0, 4.361, 0.257], [-1.259, 6.541, 0.257], [1.259, 2.18, 0.257], [2.518, 4.361, 0.257], [1.259, 6.541, 0.257], [3.777, 2.18, 0.257], [5.036, 4.361, 0.257], [0.0, 0.0, 0.257], [-1.259, 2.18, 0.257], [0.0, 4.361, 1.799], [-1.259, 6.541, 1.799], [1.259, 2.18, 1.799], [2.518, 4.361, 1.799], [1.259, 6.541, 1.799], [3.777, 2.18, 1.799], [5.036, 4.361, 1.799], [0.0, 0.0, 1.799], [-1.259, 2.18, 1.799], [1.259, 5.088, 2.313], [3.777, 0.727, 2.313], [2.518, 2.907, 2.313], [3.777, 5.088, 2.313], [6.294, 0.727, 2.313], [5.036, 2.907, 2.313], [-1.259, 5.088, 2.313], [1.259, 0.727, 2.313], [0.0, 2.907, 2.313], [1.258, 5.085, 3.856], [3.774, 0.727, 3.855], [2.518, 2.906, 3.857], [3.775, 5.085, 3.855], [6.293, 0.726, 3.851], [5.034, 2.907, 3.855], [-1.26, 5.086, 3.854], [1.26, 0.727, 3.855], [0.001, 2.908, 3.856], [2.517, 5.812, 4.367], [-2.517, 5.812, 4.365], [-0.004, 5.813, 4.366], [3.777, 3.634, 4.368], [-0.001, 1.453, 4.365], [2.516, 1.452, 4.368], [-1.26, 3.635, 4.369], [5.033, 1.453, 4.367], [1.258, 3.633, 4.367], [2.519, 5.812, 5.905], [0.007, 1.457, 5.904], [-2.509, 5.807, 5.916], [5.035, 1.456, 5.905], [-0.007, 5.812, 5.917], [-1.254, 3.642, 5.921], [3.778, 3.634, 5.914], [2.522, 1.456, 5.915], [1.261, 3.635, 5.913], [7.538, 0.01, 6.418], [5.053, 0.011, 6.416], [2.519, 4.357, 6.415], [6.297, 2.161, 6.42], [3.777, 2.184, 6.418], [1.266, 2.184, 6.414], [-1.26, 6.544, 6.437], [0.005, 4.363, 6.439], [-2.516, 4.357, 6.44], [1.142, 6.474, 7.9], [-3.649, 6.468, 7.9], [-1.259, 2.319, 7.904], [2.518, 4.37, 7.979], [3.781, 2.178, 7.982], [1.253, 2.177, 7.977], [-1.257, 6.52, 8.034], [-0.019, 4.371, 8.036], [-2.499, 4.37, 8.036], [1.208, 0.733, 8.457], [-0.021, 2.859, 8.457], [1.289, 5.135, 8.454], [3.829, 0.73, 8.458], [3.749, 5.128, 8.461], [5.055, 2.864, 8.463], [2.516, 2.908, 8.505], [-1.257, 5.088, 8.544], [6.307, 0.751, 9.978], [0.691, 3.993, 10.619], [2.556, 0.747, 10.629], [4.437, 4.014, 10.648], [0.621, 1.712, 13.474], [2.818, 5.336, 13.487], [4.708, 1.928, 13.515], [-1.151, 5.155, 13.517], [2.776, 0.898, 16.211], [0.799, 4.13, 16.222], [6.437, 0.84, 16.339], [4.524, 4.12, 16.372]]}}, {"contact_face": "(111)", "contact_strains_percent": [5.2, 5.2], "area_angstrom2": 49.4, "formula": "C162In4La16", "electron_barrier_eV": 3.94, "hole_barrier_eV": 1.36, "interface_energy_J_per_m2": 2.41, "k_mesh": [4, 4, 1], "largest_force_eV_per_angstrom": 0.306, "relaxation_settled": true, "thickest_mixed_layer_angstrom": 0.0, "contact_atoms": 20, "contact_atoms_over_3.6_angstrom_from_the_semiconductors": 12, "structure_from_the_learned_potential": {"lattice_angstrom": [[7.553, 0.0, 0.0], [-3.777, 6.541, 0.0], [2.33, -0.257, 32.814]], "species": ["La", "La", "In", "La", "La", "La", "La", "La", "C", "C", "C", "C", "C", "C", "C", "C", "C", "C", "C", "C", "C", "C", "C", "C", "C", "C", "C", "C", "C", "C", "C", "C", "C", "C", "C", "C", "C", "C", "C", "C", "C", "C", "C", "C", "C", "C", "C", "C", "C", "C", "C", "C", "C", "C", "C", "C", "C", "C", "C", "C", "C", "C", "C", "C", "C", "C", "C", "C", "C", "C", "C", "C", "C", "C", "C", "C", "C", "C", "C", "C", "C", "C", "C", "C", "C", "C", "C", "C", "C", "C", "C", "C", "C", "C", "C", "C", "C", "C", "C", "C", "C", "C", "C", "C", "C", "C", "C", "C", "C", "C", "C", "C", "C", "C", "C", "C", "C", "C", "C", "C", "C", "C", "C", "C", "C", "C", "C", "C", "C", "C", "C", "C", "C", "C", "C", "C", "C", "C", "C", "C", "C", "C", "C", "C", "C", "C", "C", "C", "C", "C", "C", "C", "C", "C", "C", "C", "C", "C", "C", "C", "C", "C", "C", "C", "C", "C", "C", "C", "C", "C", "La", "La", "La", "In", "In", "La", "La", "La", "In", "La", "La", "La"], "cartesian_positions_angstrom": [[1.323, 3.182, -13.862], [-0.398, 6.345, -13.835], [5.203, 3.112, -13.542], [3.108, 6.257, -13.565], [-2.291, 5.282, -10.676], [-0.413, 2.012, -10.644], [3.351, 1.998, -10.616], [1.642, 5.385, -10.578], [1.26, 0.734, -8.547], [5.031, 2.914, -8.536], [3.749, 5.085, -8.484], [6.28, 0.718, -8.489], [3.789, 0.709, -8.47], [2.502, 2.925, -8.469], [-1.25, 5.086, -8.449], [-0.004, 2.929, -8.421], [1.236, 5.078, -8.35], [2.508, 1.448, -8.027], [-2.528, 5.824, -8.031], [0.003, 1.445, -8.018], [3.77, 3.638, -8.02], [5.041, 1.458, -8.023], [-1.273, 3.64, -8.003], [2.508, 5.821, -7.985], [-0.013, 5.81, -7.969], [1.258, 3.631, -7.961], [2.511, 1.451, -6.424], [-0.004, 1.456, -6.423], [-2.522, 5.819, -6.435], [5.037, 1.457, -6.431], [3.79, 3.63, -6.428], [-1.256, 3.631, -6.416], [2.52, 5.821, -6.414], [-0.006, 5.825, -6.398], [1.264, 3.635, -6.396], [6.284, 2.18, -5.918], [-2.515, 4.36, -5.925], [3.779, 2.175, -5.928], [1.257, 2.183, -5.908], [-0.002, 0.0, -5.911], [-1.266, 6.543, -5.91], [5.037, 0.009, -5.91], [0.001, 4.364, -5.901], [2.534, 4.364, -5.911], [3.776, 2.176, -4.372], [6.295, 2.187, -4.376], [1.263, 2.18, -4.357], [5.041, 4.366, -4.374], [-1.256, 6.538, -4.36], [7.558, 0.009, -4.355], [5.045, 0.01, -4.372], [2.522, 4.369, -4.364], [0.001, 4.364, -4.363], [5.034, 2.91, -3.862], [3.784, 5.09, -3.852], [6.295, 0.74, -3.849], [-0.0, 2.911, -3.855], [-1.256, 5.086, -3.855], [1.271, 0.73, -3.852], [2.523, 2.915, -3.852], [1.26, 5.098, -3.847], [3.781, 0.722, -3.857], [5.036, 2.907, -2.313], [3.777, 5.088, -2.313], [6.294, 0.727, -2.313], [0.0, 2.907, -2.313], [-1.259, 5.088, -2.313], [1.259, 0.727, -2.313], [2.518, 2.907, -2.313], [1.259, 5.088, -2.313], [3.777, 0.727, -2.313], [-1.259, 3.634, -1.799], [-2.518, 5.814, -1.799], [0.0, 1.454, -1.799], [1.259, 3.634, -1.799], [0.0, 5.814, -1.799], [2.518, 1.454, -1.799], [3.777, 3.634, -1.799], [2.518, 5.814, -1.799], [5.036, 1.454, -1.799], [-1.259, 3.634, -0.257], [-2.518, 5.814, -0.257], [0.0, 1.454, -0.257], [1.259, 3.634, -0.257], [0.0, 5.814, -0.257], [2.518, 1.454, -0.257], [3.777, 3.634, -0.257], [2.518, 5.814, -0.257], [5.036, 1.454, -0.257], [0.0, 4.361, 0.257], [-1.259, 6.541, 0.257], [1.259, 2.18, 0.257], [2.518, 4.361, 0.257], [1.259, 6.541, 0.257], [3.777, 2.18, 0.257], [5.036, 4.361, 0.257], [0.0, 0.0, 0.257], [-1.259, 2.18, 0.257], [0.0, 4.361, 1.799], [-1.259, 6.541, 1.799], [1.259, 2.18, 1.799], [2.518, 4.361, 1.799], [1.259, 6.541, 1.799], [3.777, 2.18, 1.799], [5.036, 4.361, 1.799], [0.0, 0.0, 1.799], [-1.259, 2.18, 1.799], [1.259, 5.088, 2.313], [3.777, 0.727, 2.313], [2.518, 2.907, 2.313], [3.777, 5.088, 2.313], [6.294, 0.727, 2.313], [5.036, 2.907, 2.313], [-1.259, 5.088, 2.313], [1.259, 0.727, 2.313], [0.0, 2.907, 2.313], [1.262, 5.086, 3.854], [3.782, 0.724, 3.853], [2.527, 2.904, 3.853], [3.779, 5.089, 3.851], [6.302, 0.728, 3.853], [5.039, 2.902, 3.854], [-1.255, 5.087, 3.853], [1.261, 0.727, 3.85], [0.008, 2.908, 3.852], [0.003, 5.811, 4.36], [1.27, 3.634, 4.366], [2.52, 1.45, 4.364], [5.042, 1.451, 4.365], [0.006, 1.453, 4.367], [3.784, 3.638, 4.36], [-2.516, 5.814, 4.365], [-1.258, 3.632, 4.358], [2.522, 5.815, 4.362], [0.009, 5.811, 5.906], [2.52, 1.449, 5.912], [1.274, 3.639, 5.916], [5.045, 1.452, 5.914], [0.006, 1.456, 5.912], [-1.244, 3.641, 5.907], [3.786, 3.63, 5.91], [-2.513, 5.809, 5.917], [2.53, 5.816, 5.914], [5.038, 4.357, 6.41], [0.012, 4.36, 6.415], [3.779, 2.172, 6.407], [5.039, -0.001, 6.408], [2.532, -0.004, 6.41], [3.786, 6.54, 6.415], [1.263, 2.184, 6.412], [-1.248, 2.188, 6.409], [2.54, 4.366, 6.413], [3.773, 2.177, 7.984], [1.249, 6.544, 7.989], [-1.257, 6.551, 7.985], [0.006, 4.364, 8.004], [1.258, 2.181, 7.998], [-2.513, 4.36, 8.013], [-1.262, 2.186, 8.002], [3.771, 6.544, 8.02], [2.518, 4.361, 8.018], [5.036, 2.903, 8.432], [1.255, 0.736, 8.438], [6.288, 0.737, 8.436], [-1.25, 5.089, 8.432], [1.256, 5.084, 8.442], [2.509, 2.903, 8.44], [0.001, 2.908, 8.47], [3.774, 0.731, 8.51], [3.782, 5.086, 8.527], [1.932, 6.14, 10.574], [3.847, 2.925, 10.577], [-1.876, 6.186, 10.578], [0.185, 2.895, 10.77], [3.842, 0.708, 13.486], [1.981, 3.862, 13.596], [0.043, 0.69, 13.616], [-1.762, 4.14, 13.676], [3.808, 5.074, 16.321], [5.694, 1.864, 16.333], [0.073, 5.095, 16.498], [1.885, 1.749, 16.474]]}, "structure_relaxed_in_r2scan": {"lattice_angstrom": [[7.553, 0.0, 0.0], [-3.777, 6.541, 0.0], [2.36, -0.289, 32.736]], "species": ["La", "La", "In", "La", "La", "La", "La", "La", "C", "C", "C", "C", "C", "C", "C", "C", "C", "C", "C", "C", "C", "C", "C", "C", "C", "C", "C", "C", "C", "C", "C", "C", "C", "C", "C", "C", "C", "C", "C", "C", "C", "C", "C", "C", "C", "C", "C", "C", "C", "C", "C", "C", "C", "C", "C", "C", "C", "C", "C", "C", "C", "C", "C", "C", "C", "C", "C", "C", "C", "C", "C", "C", "C", "C", "C", "C", "C", "C", "C", "C", "C", "C", "C", "C", "C", "C", "C", "C", "C", "C", "C", "C", "C", "C", "C", "C", "C", "C", "C", "C", "C", "C", "C", "C", "C", "C", "C", "C", "C", "C", "C", "C", "C", "C", "C", "C", "C", "C", "C", "C", "C", "C", "C", "C", "C", "C", "C", "C", "C", "C", "C", "C", "C", "C", "C", "C", "C", "C", "C", "C", "C", "C", "C", "C", "C", "C", "C", "C", "C", "C", "C", "C", "C", "C", "C", "C", "C", "C", "C", "C", "C", "C", "C", "C", "C", "C", "C", "C", "C", "C", "La", "La", "La", "In", "In", "La", "La", "La", "In", "La", "La", "La"], "cartesian_positions_angstrom": [[1.479, 3.247, -13.655], [-0.249, 6.411, -13.634], [5.277, 3.135, -13.6], [3.291, 6.308, -13.466], [-2.249, 5.304, -10.646], [-0.36, 2.017, -10.632], [3.413, 2.007, -10.565], [1.714, 5.387, -10.548], [1.251, 0.732, -8.523], [5.029, 2.906, -8.506], [3.75, 5.083, -8.485], [6.272, 0.713, -8.49], [3.775, 0.703, -8.459], [2.495, 2.926, -8.456], [-1.25, 5.077, -8.435], [-0.014, 2.926, -8.429], [1.23, 5.074, -8.35], [2.501, 1.45, -8.031], [-2.534, 5.82, -8.034], [-0.011, 1.446, -8.026], [3.765, 3.636, -8.022], [5.024, 1.448, -8.023], [-1.275, 3.634, -8.001], [2.506, 5.813, -7.991], [-0.014, 5.811, -7.978], [1.243, 3.627, -7.98], [2.516, 1.455, -6.428], [-0.003, 1.453, -6.431], [-2.52, 5.818, -6.433], [5.031, 1.463, -6.422], [3.782, 3.63, -6.423], [-1.265, 3.634, -6.416], [2.512, 5.813, -6.413], [-0.012, 5.814, -6.399], [1.252, 3.629, -6.403], [6.29, 2.182, -5.922], [-2.521, 4.362, -5.923], [3.772, 2.18, -5.921], [1.255, 2.177, -5.919], [-0.005, -0.0, -5.933], [-1.266, 6.547, -5.916], [5.028, 0.006, -5.92], [-0.006, 4.358, -5.898], [2.517, 4.354, -5.918], [3.783, 2.183, -4.365], [6.296, 2.176, -4.372], [1.258, 2.179, -4.365], [5.036, 4.365, -4.37], [-1.26, 6.548, -4.362], [7.554, -0.002, -4.377], [5.034, 0.0, -4.372], [2.525, 4.36, -4.37], [-0.001, 4.359, -4.357], [5.042, 2.91, -3.857], [3.779, 5.09, -3.853], [6.294, 0.723, -3.855], [-0.002, 2.904, -3.852], [-1.26, 5.092, -3.855], [1.254, 0.727, -3.855], [2.519, 2.906, -3.856], [1.263, 5.087, -3.853], [3.779, 0.73, -3.854], [5.036, 2.907, -2.313], [3.777, 5.088, -2.313], [6.294, 0.727, -2.313], [0.0, 2.907, -2.313], [-1.259, 5.088, -2.313], [1.259, 0.727, -2.313], [2.518, 2.907, -2.313], [1.259, 5.088, -2.313], [3.777, 0.727, -2.313], [-1.259, 3.634, -1.799], [-2.518, 5.814, -1.799], [0.0, 1.454, -1.799], [1.259, 3.634, -1.799], [0.0, 5.814, -1.799], [2.518, 1.454, -1.799], [3.777, 3.634, -1.799], [2.518, 5.814, -1.799], [5.036, 1.454, -1.799], [-1.259, 3.634, -0.257], [-2.518, 5.814, -0.257], [0.0, 1.454, -0.257], [1.259, 3.634, -0.257], [0.0, 5.814, -0.257], [2.518, 1.454, -0.257], [3.777, 3.634, -0.257], [2.518, 5.814, -0.257], [5.036, 1.454, -0.257], [0.0, 4.361, 0.257], [-1.259, 6.541, 0.257], [1.259, 2.18, 0.257], [2.518, 4.361, 0.257], [1.259, 6.541, 0.257], [3.777, 2.18, 0.257], [5.036, 4.361, 0.257], [0.0, 0.0, 0.257], [-1.259, 2.18, 0.257], [0.0, 4.361, 1.799], [-1.259, 6.541, 1.799], [1.259, 2.18, 1.799], [2.518, 4.361, 1.799], [1.259, 6.541, 1.799], [3.777, 2.18, 1.799], [5.036, 4.361, 1.799], [0.0, 0.0, 1.799], [-1.259, 2.18, 1.799], [1.259, 5.088, 2.313], [3.777, 0.727, 2.313], [2.518, 2.907, 2.313], [3.777, 5.088, 2.313], [6.294, 0.727, 2.313], [5.036, 2.907, 2.313], [-1.259, 5.088, 2.313], [1.259, 0.727, 2.313], [0.0, 2.907, 2.313], [1.256, 5.086, 3.855], [3.774, 0.731, 3.854], [2.515, 2.906, 3.856], [3.776, 5.086, 3.857], [6.293, 0.729, 3.853], [5.035, 2.905, 3.856], [-1.255, 5.088, 3.855], [1.254, 0.728, 3.855], [-0.003, 2.908, 3.854], [0.001, 5.819, 4.365], [1.255, 3.633, 4.367], [2.513, 1.454, 4.369], [5.036, 1.453, 4.368], [-0.004, 1.456, 4.367], [3.776, 3.633, 4.366], [-2.517, 5.813, 4.364], [-1.261, 3.634, 4.366], [2.516, 5.815, 4.362], [-0.001, 5.811, 5.914], [2.517, 1.454, 5.918], [1.259, 3.636, 5.921], [5.038, 1.455, 5.916], [-0.002, 1.452, 5.919], [-1.261, 3.634, 5.918], [3.777, 3.637, 5.922], [-2.518, 5.813, 5.921], [2.519, 5.815, 5.919], [5.031, 4.364, 6.42], [-0.002, 4.358, 6.423], [3.778, 2.18, 6.408], [5.032, 0.0, 6.404], [2.52, 0.0, 6.408], [3.776, 6.537, 6.418], [1.256, 2.182, 6.423], [-1.257, 2.182, 6.422], [2.521, 4.364, 6.417], [3.777, 2.175, 7.988], [1.256, 6.543, 7.979], [-1.25, 6.543, 7.988], [0.004, 4.358, 8.019], [1.261, 2.179, 8.017], [-2.514, 4.36, 8.031], [-1.257, 2.178, 8.014], [3.782, 6.542, 8.032], [2.521, 4.362, 8.033], [5.042, 2.898, 8.427], [1.269, 0.735, 8.43], [6.292, 0.732, 8.425], [-1.246, 5.087, 8.425], [1.251, 5.089, 8.428], [2.514, 2.9, 8.427], [0.001, 2.904, 8.492], [3.782, 0.725, 8.486], [3.78, 5.088, 8.523], [1.916, 6.153, 10.534], [3.786, 2.906, 10.548], [-1.903, 6.166, 10.547], [-0.066, 2.874, 10.747], [3.806, 0.71, 13.544], [1.926, 4.009, 13.54], [-0.097, 0.679, 13.546], [-1.801, 4.082, 13.462], [3.874, 5.077, 16.31], [5.678, 1.888, 16.354], [0.156, 5.109, 16.412], [1.976, 1.791, 16.376]]}}], "notes_on_the_results": {"notes": ["the search could add or remove atoms at the chemical potentials given, as if from a reservoir, and the interface energy includes what that gained; had the two crystals been their only source, with pure elements left over, the same cells would give 2.58 J/m², or less if those elements reacted in turn"]}, "run_times": ["structure search with the learned potential PET-MAD, 2 runs (182 to 199 atoms): 842 to 863 s each on 16 vCPUs (Intel Xeon).", "r²SCAN relaxation in our DFT code, 2 runs (182 to 199 atoms): 148 to 330 s each on 16 vCPUs (AMD EPYC, Intel Xeon).", "r²SCAN single point in our DFT code (199 atoms): 350 s on 16 vCPUs (AMD EPYC).", "r²SCAN single point in our DFT code (182 atoms): 81 s on 16 vCPUs (AMD EPYC)."]}